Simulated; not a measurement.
{"film": "amorphous Ga₂O₃", "defect": "an oxygen vacancy", "series": "Oxygen vacancies in amorphous Ga₂O₃, from site to site", "method": "Plane-wave PAW DFT in our DFT code, at the one k-point (¼, ¼, ¼) and at the film's own fixed lattice. r²SCAN found the structures, with the middle of a smooth cutoff at 330 eV in the searches and then at 540 eV. HSE06, DD-PBE0 and HISS are single points at those structures, at 510 eV. DD-PBE0 has 1/ε∞ = 0.307 of exact exchange, by the film's calculated ε∞, and HISS is a double range-separated hybrid. An even number of electrons was relaxed without spin, and then tested for a lower magnetic state in r²SCAN, but in the hybrids only at saddles with a narrow gap. \"HSE06, relaxed\" is no single point, but has each structure converged again in HSE06. At each charge DFT relaxed starting structures about the site, and for a full shell that stayed there a learned potential proposed more. The lowest form at the site was taken, which needn't be the lowest in the cell. Where hops were searched, it then settled, step by step, into any lower minimum that it reaches with its electrons kept, either over less than 0.2 eV or, if that minimum is no hop away, by a way no higher than its lowest hop. Values are for the settled form unless they say otherwise. A vacancy lies at that O site of the perfect film which is left over when all O are matched to those by the least movement, so it can move while trapped electrons stay on some of the same metals. An ionised one often settles at another site, and its main level then includes that move. Annealing, which wasn't done, would let an ionised one find lower sites and the glass close up further about it, and so raise its levels. A formation energy has the Fermi level at the conduction edge, counts O from ½O₂ and H from ½H₂ at rest, and has Kumagai and Oba's correction for a charge's images. A level (q/q′) is the Fermi level at which those charges tie. Levels are counted from the same method's conduction edge in the perfect cell, with its atoms at rest, so a negative one is in the gap and a positive one in the band. That edge is at Γ, from a 2×2×2 mesh. Electrons that spread over more than a quarter of the atoms are the band's, and give no value. Atoms' shares and charges, lengths and harmonic wavenumbers are r²SCAN's. A free energy adds the ideal gas and three modes for each atom that comes or goes, and no other change in the film's vibrations or edges. To see whether the glass itself had relaxed, each full shell's form was undone, with any missing O put back in the best of up to 25 holes. A form one hop away wasn't, and may include such a gain. It's the end of one of the lowest few hops, and others may end lower. In, Ga and Zn count as bonded to O within 2.65, 2.35 and 2.5 Å, and to H within 2.45, 2.2 and 2.25. A bond to O is broken or made if it passes that by 0.15 Å on both sides. Coordinates are in Å from the O, the vacant site, the H or the middle of two H.", "film's_making": "The film is modelled by 8 cubic, periodic and stoichiometric cells of 180 atoms, with no surface and no hydrogen of their own. A learned potential cooled each from a melt, at 10 K/ps from 1,900 to 700 K, at no pressure. r²SCAN relaxed the cells to zero pressure, though a cube keeps a shear stress of about 1 GPa, and aged them: it put a vacancy (neutral, and +2) or a proton at each O, or a hydride beside each metal atom, relaxed, undid that and relaxed again, and kept any form that was over 0.04 eV lower with no O–O or metal–metal bond. A wider search can still find lower ones. A sputtered or ALD film isn't made so, and its structure may differ.", "known_errors": "At 34 sites r²SCAN's search was repeated with twice the effort and another seed. Of their 60 forms, 49 kept their energy within 0.05 eV. Seven came out lower, by up to 0.4 eV (about 30% of r²SCAN's gap), and four higher, by up to 0.75. Forms in five compositions were relaxed again in cells eight times as large, in r²SCAN at the lower cutoff and with no new search. Some bare vacancies then gave their electrons to the band, and fell by 0.4 to 1.5 eV (30% of r²SCAN's gap or more), so the small cell can hold forms that a film wouldn't. They were all three neutral ones whose filled level lay within 0.3 eV of the conduction edge, three of 13 from there to 0.7, and seven of nine at +1 within 0.6, but none of 13 deeper forms. With electrons kept at the defect, 39 levels moved by 0.05 eV (root mean square; 4% of that gap), and 81 formation energies by 0.06, but 20 others, in which more than five atoms move over 0.5 Å, by 0.18 (15%). At the same structures, 16 r²SCAN levels differed in VASP by 0.04 eV, and 40 formation energies by 0.07 (root mean squares; 3 and 5% of the gap). From each method's conduction edge, 29 levels lay on average 0.57 eV higher in r²SCAN than in the RPA with G₀W₀'s edge, and 0.40 higher in HSE06 (19 and 14% of G₀W₀'s gap). DD-PBE0's and HISS's differed from the RPA's by 2 and 5% of it (root mean squares), though their gaps are 17% wider. Where the ionised vacancy barely stays at its site, how far it settles depends on the search. ", "lab_check": "We found no measured thermodynamic level or formation energy of this defect in an amorphous film, so those and their trends with composition are unchecked. In crystalline ZnO, each method makes the vacancy deep, with no stable +1 charge, as is observed. Its filled level's depth there was 32% (1.0 eV) less than its absorption peak's energy in HSE06, which misses our bar of 0.8 eV, and 9 to 11% less in DD-PBE0 and HISS. With no bar set, 53 neutral vacancies' filled levels in amorphous InGaZnO₄ were compared with the mean optical depths of states in two sorts of transistor, which were put down to vacancies only by comparison with DFT. On average HSE06's were 17 and 31% too shallow, DD-PBE0's 36 and 13% too deep, and HISS's within 15%. HSE06's gap of amorphous InGaZnO₄ is 21% under measured ones, and DD-PBE0's and HISS's are 8 to 9% over.", "cell": {"atoms": "Ga72 O108", "side_Å": 12.8, "film's_density_g/cm³": 5.26}, "site": "cell 7, site 166 (Ga3), an O that was chosen at random, apart from its cell's others", "that_O_in_the_perfect_film": {"its_metals_(and_how_many_O_each_has)": "Ga at 1.82 Å (4 O), Ga at 1.84 Å (4 O), Ga at 1.89 Å (5 O)", "Bader_charge_e": -1.33, "electron's_potential_energy_over_the_mean_at_O_eV": -0.24, "atoms_within_3.5_Å_xyz": "O 0.00 0.00 0.00; Ga 0.66 -0.12 1.69; Ga -1.74 0.59 -0.15; Ga 0.96 -0.38 -1.58; O -0.16 1.22 -2.25; O 1.54 -2.07 -0.88; O -2.45 -0.29 1.29; O 2.44 -0.40 1.47; O -2.30 -0.15 -1.75; O -0.22 -1.44 2.57; O 0.68 1.58 2.42; O 2.42 0.85 -1.64; O -1.62 -2.66 0.20; Ga 0.06 -3.12 -0.36; O -2.12 2.43 -0.12; Ga 1.30 2.33 -2.07; Ga -1.94 -2.09 1.97"}, "cell's_gap_eV": {"r²SCAN": 2.29, "HSE06": 3.44, "DD-PBE0": 4.74, "HISS": 4.49, "HSE06, relaxed": 3.46}, "calculated_static_permittivity_in_the_correction": 11.1, "charges": [{"charge": "+2", "starting_structures": "29, of which 11 went to another place or bonding", "has_settled_at_another_O_site": {"its_metals_(and_how_many_O_each_has)": "Ga at 1.84 Å (4 O), Ga at 1.87 Å (5 O), Ga at 2.06 Å (5 O)", "Bader_charge_e": -1.33, "electron's_potential_energy_over_the_mean_at_O_eV": 0.32}, "from_the_chosen_site_Å": 2.56, "film's_change": {"furthest_move": "O by 2.30 Å", "move_over_0.5_Å": "2 O and 3 Ga", "bonds_broken": "7 Ga–O", "bonds_made": "6 Ga–O"}, "atoms_within_3.5_Å_xyz": "O 0.23 -0.99 2.05; Ga 1.34 -1.78 0.78; O -2.08 -1.38 0.42; O 0.86 -2.19 -0.98; Ga 2.13 1.25 0.63; Ga -1.61 -0.64 2.02; O 1.80 1.65 -1.04; O 2.71 -0.49 0.79; O -0.77 0.41 -2.92; Ga -2.36 -0.31 -1.94; O -1.96 1.21 2.06; O 1.32 2.37 1.78; O -2.97 1.11 -1.00; O -1.38 3.12 0.06; O -1.54 -1.97 -2.45", "formation_energy_eV": {"r²SCAN": 4.66, "HSE06": 5.06, "DD-PBE0": 6.24, "HISS": 6.32, "HSE06, relaxed": 5.09}, "of_which_the_images'_correction_in_r²SCAN_eV": 0.44, "formation_energy_at_the_chosen_site,_before_it_settles_eV": {"r²SCAN": 5.06, "HSE06": 5.39, "DD-PBE0": 6.56, "HISS": 6.58, "HSE06, relaxed": 5.42}}, {"charge": "+1", "starting_structures": "5, of which 1 gave electrons to the conduction band", "trapped_electrons": {"of_the_highest_filled_level": "Ga with 3 O has 30% (and gains 0.49 e), Ga with 4 O has 8% (and gains 0.12 e)", "closest_of_those_metals": "Ga–Ga at 2.94 Å, against 3.11 in the perfect film"}, "film's_change": {"furthest_move": "O by 1.22 Å", "move_over_0.5_Å": "2 O and 1 Ga", "bonds_broken": "4 Ga–O", "bonds_made": "2 Ga–O"}, "trapped_electrons'_Kohn–Sham_level_eV": {"r²SCAN": -0.81, "HSE06": -1.38, "DD-PBE0": -2.48, "HISS": -1.96, "HSE06, relaxed": -1.45}, "formation_energy_eV": {"r²SCAN": 5.37, "HSE06": 5.54, "DD-PBE0": 6.23, "HISS": 6.48, "HSE06, relaxed": 5.55}, "of_which_the_images'_correction_in_r²SCAN_eV": 0.11}, {"charge": "0", "starting_structures": "32, of which 7 gave electrons to the conduction band", "trapped_electrons": {"of_the_highest_filled_level": "Ga with 3 O has 20% (and gains 0.69 e), Ga with 3 O has 17% (and gains 0.54 e)", "closest_of_those_metals": "Ga–Ga at 2.50 Å, against 3.11 in the perfect film"}, "film's_change": {"furthest_move": "Ga by 0.38 Å", "bonds_made": "1 Ga–O"}, "atoms_within_3.5_Å_xyz": "Ga 0.44 0.04 1.43; Ga -1.54 0.53 -0.02; Ga 1.04 -0.42 -1.72; O -0.11 1.10 -2.08; O 1.46 -2.02 -0.87; O 2.28 -0.29 1.41; O -2.22 -0.18 -1.65; O -0.26 -1.35 2.50; O -2.63 -0.36 1.22; O 0.65 1.58 2.54; O 2.45 0.84 -1.65; O -1.64 -2.65 0.19; Ga 0.02 -3.15 -0.35; O -2.10 2.39 -0.06; Ga 1.31 2.33 -2.07; Ga -1.99 -2.07 1.97", "trapped_electrons'_Kohn–Sham_level_eV": {"r²SCAN": -1.92, "HSE06": -2.7, "DD-PBE0": -3.86, "HISS": -3.4, "HSE06, relaxed": -2.7}, "formation_energy_eV": {"r²SCAN": 4.2, "HSE06": 4.1, "DD-PBE0": 4.27, "HISS": 4.68, "HSE06, relaxed": 4.09}, "a_lower_form_one_hop_away": {"hop": "the vacancy moves", "barrier_in_r²SCAN_eV": 1.17, "formation_energy_eV": {"r²SCAN": 3.86, "HSE06": 3.7, "DD-PBE0": 3.83, "HISS": 4.14, "HSE06, relaxed": 3.7}}}], "level_(+2/0)_from_the_conduction_edge_eV": {"r²SCAN": -0.23, "HSE06": -0.48, "DD-PBE0": -0.98, "HISS": -0.82, "HSE06, relaxed": -0.5}, "that_level_with_the_lower_forms_one_hop_away_eV": {"r²SCAN": -0.4, "HSE06": -0.68, "DD-PBE0": -1.2, "HISS": -1.09, "HSE06, relaxed": -0.7}, "stable_charge_at_the_conduction_edge,_before_any_hop": {"r²SCAN": "0", "HSE06": "0", "DD-PBE0": "0", "HISS": "0", "HSE06, relaxed": "0"}, "those_methods_agree_on_it": true, "levels_with_every_charge_at_the_chosen_site_eV": {"(+2/0)": {"r²SCAN": -0.43, "HSE06": -0.64, "DD-PBE0": -1.15, "HISS": -0.95, "HSE06, relaxed": -0.66}, "(+2/+1)": {"r²SCAN": 0.32, "HSE06": 0.15, "DD-PBE0": -0.33, "HISS": -0.1, "HSE06, relaxed": 0.13}, "(+1/0)": {"r²SCAN": -1.17, "HSE06": -1.44, "DD-PBE0": -1.96, "HISS": -1.81, "HSE06, relaxed": -1.46}}, "correlation_energy_U_there,_the_second_electron's_level_less_the_first's_eV": {"r²SCAN": -1.48, "HSE06": -1.6, "DD-PBE0": -1.63, "HISS": -1.71, "HSE06, relaxed": -1.59}, "notes": ["At charge +2, the film doesn't go back once the defect is undone, but in r²SCAN stays 0.14 eV over where it began."], "note_on_the_runs": "A run of rough relaxations has up to four, with the time of all and the steps of the longest.", "run_times": ["rough r²SCAN relaxations of a search, in our DFT code, 35 runs (179 to 180 atoms): 52 to 667 s each on 8 vCPUs (AMD EPYC).", "relaxations with a learned potential, and not DFT, 2 runs (179 atoms): 9 s each on one shared H100.", "r²SCAN relaxation and single point, in our DFT code, 5 runs (179 to 180 atoms): 217 to 501 s each on 8 vCPUs (AMD EPYC).", "single points in HSE06, DD-PBE0, HISS, with the search for lower states, in our DFT code, 5 runs (179 to 180 atoms): 38 to 148 s each on one H200.", "HSE06 relaxation and single point, in our DFT code, 5 runs (179 to 180 atoms): 19 to 54 s each on one H200.", "rough r²SCAN relaxations of a search, in our DFT code, 2 runs (179 atoms): 155 to 455 s each on 4 vCPUs (AMD EPYC).", "the molecule O₂ in each method, in our DFT code (2 atoms): 46 s on one H200.", "r²SCAN force constants by finite differences, in our DFT code (180 atoms): 287 s on 8 vCPUs (AMD EPYC).", "rough r²SCAN relaxations of a search, in our DFT code (180 atoms): 12 s on one H200.", "r²SCAN relaxation and single point, in our DFT code (180 atoms): 14 s on one H200.", "single points in r²SCAN, HSE06, DD-PBE0, HISS, with the search for lower states, in our DFT code (180 atoms): 116 s on one H200.", "single points in HSE06, with the search for lower states, in our DFT code (180 atoms): 36 s on one H200."]}